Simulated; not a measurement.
{"formula": "SrCu3Zr4O12", "space_group": "Im-3", "property": "band gap", "method": {"name": "HSE06, without phonons or spin–orbit coupling", "program": "dft", "known_error": "In our tests on nine magnetic oxides of copper, HSE06's gap was always wider than the measured one, by 1.4 eV on average."}, "notes": ["Whether the gap is direct is judged in the zone of the magnetic cell, which is twice as large as the crystal's primitive cell and folds its bands.", "Excitations within a partly filled d shell can absorb light far below this gap.", "The remaining notes are on the crystal's structure and ground state.", "r²SCAN can choose the wrong magnetic order, or give one to a crystal that really has none."], "values": {"band_gap_eV": 3.7, "gap_type": "indirect", "least_direct_gap_eV": 3.8, "sizes_of_the_largest_moments_within_atomic_spheres_μB": {"Cu": 0.74}}, "structure": {"cell": {"a": 7.802}, "sites": [["Sr", "2a", 0, 0, 0], ["Cu", "6b", 0, 0.5, 0.5], ["Zr", "8c", 0.25, 0.25, 0.25], ["O", "24g", 0, 0.1686, 0.3098]], "relaxed_in": "r²SCAN", "starting_structure": "a calculated one from the Alexandria database"}, "ground_state": {"method": "r²SCAN", "program": "dft", "energy_above_hull_meV_per_atom": 69, "band_gap_eV": 1.55, "magnetic_order": "antiferromagnetic"}, "run_times": {"this_property": ["HSE06 single point with band energies (40 atoms, 3×3×3 k-mesh, bands at 3 k-points, spin-polarised): 59 s on 32 vCPUs (AMD EPYC)."]}}